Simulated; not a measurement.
{"formula": "C20H13Cl2N3", "space_group": "P-1", "property": "electric field gradients and quadrupole couplings", "method": {"name": "r²SCAN+rVV10", "program": "dft", "known_error": "In our tests on 74 crystals, 83 quadrupole couplings of various elements lay typically 10% from the measured ones, and within 25% four times in five, though small ones can be far off."}, "notes": ["The gradients are for atoms at rest. Vzz is the tensor's principal value of largest size. A coupling is the size of eQVzz/h, for the isotope's tabulated quadrupole moment Q (Stone, IAEA, INDC(NDS)-0833, 2021). A site's number counts its element's sites in the structure's order.", "Our tests had no ²H, and no ¹⁴N in a molecule. Where water or a CH₃, NH₃ or NH₄ group turns, a measured coupling is an average, and can be far smaller.", "The remaining notes are on the crystal's structure and ground state.", "In a crystal of molecules, the gap in r²SCAN+rVV10 was typically 35 to 45% narrower than by G₀W₀ in our tests."], "caution": "Some of these results are doubtful; see the notes after them.", "values": {"sites": {"C1": {"Vzz_1e21_V_per_m2": 2.97, "asymmetry": 0.06}, "C2": {"Vzz_1e21_V_per_m2": 3.19, "asymmetry": 0.12}, "C3": {"Vzz_1e21_V_per_m2": -3.61, "asymmetry": 0.72}, "C4": {"Vzz_1e21_V_per_m2": 2.47, "asymmetry": 0.23}, "C5": {"Vzz_1e21_V_per_m2": -3.67, "asymmetry": 0.59}, "C6": {"Vzz_1e21_V_per_m2": 2.62, "asymmetry": 0.27}, "C7": {"Vzz_1e21_V_per_m2": 2.56, "asymmetry": 0.26}, "C8": {"Vzz_1e21_V_per_m2": 2.6, "asymmetry": 0.26}, "C9": {"Vzz_1e21_V_per_m2": 1.92, "asymmetry": 0.86}, "C10": {"Vzz_1e21_V_per_m2": 2.27, "asymmetry": 0.58}, "C11": {"Vzz_1e21_V_per_m2": 2.9, "asymmetry": 0.09}, "C12": {"Vzz_1e21_V_per_m2": 2.82, "asymmetry": 0.19}, "C13": {"Vzz_1e21_V_per_m2": 2.97, "asymmetry": 0.05}, "C14": {"Vzz_1e21_V_per_m2": 2.91, "asymmetry": 0.15}, "C15": {"Vzz_1e21_V_per_m2": 3.1, "asymmetry": 0.06}, "C16": {"Vzz_1e21_V_per_m2": 2.85, "asymmetry": 0.2}, "C17": {"Vzz_1e21_V_per_m2": -1.7, "asymmetry": 0.7}, "C18": {"Vzz_1e21_V_per_m2": -2.08, "asymmetry": 0.03}, "C19": {"Vzz_1e21_V_per_m2": -2.91, "asymmetry": 0.48}, "C20": {"Vzz_1e21_V_per_m2": 3.12, "asymmetry": 0.05}, "H1": {"Vzz_1e21_V_per_m2": 2.85, "asymmetry": 0.05, "isotope": "2H", "quadrupole_coupling_size_MHz": 0.197, "highest_NQR_line_MHz": 0.15}, "H2": {"Vzz_1e21_V_per_m2": 2.83, "asymmetry": 0.05, "isotope": "2H", "quadrupole_coupling_size_MHz": 0.196, "highest_NQR_line_MHz": 0.149}, "H3": {"Vzz_1e21_V_per_m2": 2.88, "asymmetry": 0.08, "isotope": "2H", "quadrupole_coupling_size_MHz": 0.199, "highest_NQR_line_MHz": 0.153}, "H4": {"Vzz_1e21_V_per_m2": 2.85, "asymmetry": 0.06, "isotope": "2H", "quadrupole_coupling_size_MHz": 0.197, "highest_NQR_line_MHz": 0.151}, "H5": {"Vzz_1e21_V_per_m2": 2.89, "asymmetry": 0.06, "isotope": "2H", "quadrupole_coupling_size_MHz": 0.2, "highest_NQR_line_MHz": 0.153}, "H6": {"Vzz_1e21_V_per_m2": 2.87, "asymmetry": 0.05, "isotope": "2H", "quadrupole_coupling_size_MHz": 0.198, "highest_NQR_line_MHz": 0.151}, "H7": {"Vzz_1e21_V_per_m2": 2.79, "asymmetry": 0.07, "isotope": "2H", "quadrupole_coupling_size_MHz": 0.193, "highest_NQR_line_MHz": 0.148}, "H8": {"Vzz_1e21_V_per_m2": 2.84, "asymmetry": 0.06, "isotope": "2H", "quadrupole_coupling_size_MHz": 0.196, "highest_NQR_line_MHz": 0.15}, "H9": {"Vzz_1e21_V_per_m2": 2.89, "asymmetry": 0.06, "isotope": "2H", "quadrupole_coupling_size_MHz": 0.199, "highest_NQR_line_MHz": 0.153}, "H10": {"Vzz_1e21_V_per_m2": 2.87, "asymmetry": 0.06, "isotope": "2H", "quadrupole_coupling_size_MHz": 0.198, "highest_NQR_line_MHz": 0.152}, "H11": {"Vzz_1e21_V_per_m2": 2.87, "asymmetry": 0.08, "isotope": "2H", "quadrupole_coupling_size_MHz": 0.199, "highest_NQR_line_MHz": 0.153}, "H12": {"Vzz_1e21_V_per_m2": 2.89, "asymmetry": 0.05, "isotope": "2H", "quadrupole_coupling_size_MHz": 0.2, "highest_NQR_line_MHz": 0.152}, "H13": {"Vzz_1e21_V_per_m2": 2.89, "asymmetry": 0.06, "isotope": "2H", "quadrupole_coupling_size_MHz": 0.2, "highest_NQR_line_MHz": 0.153}, "N1": {"Vzz_1e21_V_per_m2": -8.67, "asymmetry": 0.89, "isotope": "14N", "quadrupole_coupling_size_MHz": 4.28, "highest_NQR_line_MHz": 4.16}, "N2": {"Vzz_1e21_V_per_m2": -7.73, "asymmetry": 0.13, "isotope": "14N", "quadrupole_coupling_size_MHz": 3.82, "highest_NQR_line_MHz": 2.99}, "N3": {"Vzz_1e21_V_per_m2": -6.93, "asymmetry": 0.43, "isotope": "14N", "quadrupole_coupling_size_MHz": 3.43, "highest_NQR_line_MHz": 2.94}, "Cl1": {"Vzz_1e21_V_per_m2": 34.5, "asymmetry": 0.14, "Vzz_axis": "towards a neighbouring C", "isotope": "35Cl", "quadrupole_coupling_size_MHz": 68.1, "highest_NQR_line_MHz": 34.2}, "Cl2": {"Vzz_1e21_V_per_m2": 34.9, "asymmetry": 0.13, "Vzz_axis": "towards a neighbouring C", "isotope": "35Cl", "quadrupole_coupling_size_MHz": 69.0, "highest_NQR_line_MHz": 34.6}}}, "structure": {"cell": {"a": 5.716, "b": 11.703, "c": 12.437, "alpha": 107.68, "beta": 91.06, "gamma": 91.51}, "sites": [["C", "2i", 0.0053, 0.283, 0.0358], ["C", "2i", 0.022, 0.1663, 0.7124], ["C", "2i", 0.0598, 0.1422, 0.1381], ["C", "2i", 0.0803, 0.2148, 0.5086], ["C", "2i", 0.1155, 0.8497, 0.4747], ["C", "2i", 0.1436, 0.2393, 0.106], ["C", "2i", 0.1472, 0.8741, 0.3732], ["C", "2i", 0.1613, 0.9101, 0.8959], ["C", "2i", 0.2198, 0.2325, 0.6981], ["C", "2i", 0.2154, 0.7698, 0.0022], ["C", "2i", 0.2469, 0.2558, 0.5951], ["C", "2i", 0.2682, 0.5295, 0.3113], ["C", "2i", 0.2975, 0.8652, 0.9663], ["C", "2i", 0.2801, 0.4464, 0.3705], ["C", "2i", 0.3431, 0.6142, 0.7075], ["C", "2i", 0.352, 0.5307, 0.7665], ["C", "2i", 0.3532, 0.7298, 0.083], ["C", "2i", 0.4005, 0.2684, 0.7876], ["C", "2i", 0.4545, 0.5409, 0.2445], ["C", "2i", 0.4745, 0.3753, 0.3617], ["H", "2i", 0.0029, 0.1454, 0.7908], ["H", "2i", 0.0703, 0.3574, 0.0086], ["H", "2i", 0.1044, 0.2294, 0.4276], ["H", "2i", 0.1206, 0.5873, 0.3183], ["H", "2i", 0.1379, 0.4381, 0.4245], ["H", "2i", 0.1949, 0.672, 0.717], ["H", "2i", 0.224, 0.9851, 0.8691], ["H", "2i", 0.2113, 0.5205, 0.8204], ["H", "2i", 0.3002, 0.9255, 0.3623], ["H", "2i", 0.3163, 0.2782, 0.1339], ["H", "2i", 0.4021, 0.3036, 0.5809], ["H", "2i", 0.4693, 0.9048, 0.9954], ["H", "2i", 0.5158, 0.69, 0.5928], ["N", "2i", 0.2947, 0.6309, 0.1096], ["N", "2i", 0.46, 0.2063, 0.8565], ["N", "2i", 0.4539, 0.6329, 0.1918], ["Cl", "2i", 0.2406, 0.0824, 0.2197], ["Cl", "2i", 0.3193, 0.9028, 0.585]], "relaxed_in": "r²SCAN+rVV10", "starting_structure": "a measured one from the Crystallography Open Database"}, "ground_state": {"method": "r²SCAN+rVV10", "program": "dft", "energy_above_hull_meV_per_atom": 290, "magnetic_order": "none"}, "notes_on_the_results": {"notes": ["By Löwdin's projections, Cl1's p orbital along the axis of Vzz holds 1.28 electrons, and the two across it 1.93 each on average; Cl2's p orbital along the axis of Vzz holds 1.28 electrons, and the two across it 1.93 each on average. These counts move charge from anions to cations, so they compare only between sites with like neighbours, and to about 0.03 electron. In our tests such counts followed large changes of a gradient, but not always those of about 10%.", "Where the asymmetry is near 1, Vzz's sign and axis say little.", "The remaining notes are on the crystal's structure and ground state.", "Its volume ends 7% smaller than in the measured structure from which it began. The calculation leaves out thermal and zero-point expansion."]}, "run_times": {"this_property": ["r²SCAN+rVV10 single point with electric field gradients (76 atoms, 60 k-points): 42 s on 16 vCPUs (Intel Xeon).", "r²SCAN+rVV10 single point (76 atoms, 60 k-points): 37 s on 16 vCPUs (AMD EPYC).", "Together these used 21 vCPU-minutes."]}}